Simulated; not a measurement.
{"formula": "Li2FeBr4", "space_group": "Cmmm", "property": "band gap", "method": {"name": "HSE06, without phonons or spin–orbit coupling", "program": "dft", "known_error": "In our tests on 44 magnetic insulators of 3d metals, HSE06 missed the measured gap, mostly an edge of absorption, by 0.7 eV on average, and was usually too wide."}, "notes": ["Those differ slightly, which adds to the error of any difference between the runs, and can by itself fail a check.", "Whether the gap is direct is judged in the zone of the magnetic cell, which is twice as large as the crystal's primitive cell and folds its bands.", "Excitations within a partly filled d shell can absorb light far below this gap.", "The remaining notes are on the crystal's structure and ground state.", "r²SCAN+U can choose the wrong magnetic order, or give one to a crystal that really has none."], "values": {"band_gap_eV": 3.86, "gap_type": "indirect", "least_direct_gap_eV": 3.92, "sizes_of_the_largest_moments_within_atomic_spheres_μB": {"Fe": 3.64}}, "structure": {"cell": {"a": 7.832, "b": 10.814, "c": 3.877}, "sites": [["Li", "4e", 0.25, 0.25, 0], ["Fe", "2c", 0.5, 0, 0.5], ["Br", "4g", 0.2649, 0, 0], ["Br", "4j", 0, 0.2579, 0.5]], "relaxed_in": "r²SCAN+U (U = 2.5 eV on Fe)", "starting_structure": "a calculated one from the Materials Project"}, "ground_state": {"method": "r²SCAN+U", "program": "dft", "energy_above_hull_meV_per_atom": 2, "band_gap_eV": 3.34, "magnetic_order": "antiferromagnetic"}, "notes_on_the_results": {"notes": ["HSE06 was started in more than one way, since it can stay in whichever state of an open shell it begins with.", "The run that is given began from the ground state's own filling of the orbitals, with a U on the d or f orbitals in its semilocal first stage alone.", "It ends 4.1 meV per atom below the state that HSE06 reaches from r²SCAN+U's moments alone, on the same structure."]}, "run_times": {"this_property": ["HSE06 single point with band energies (14 atoms, 20 k-points, bands at 11 k-points, spin-polarised): 27 s on 16 vCPUs (AMD EPYC).", "PBEsol+U single point, 2 runs (14 atoms, 8 k-points, spin-polarised): 6 s each on 4 vCPUs (AMD EPYC).", "PBEsol+U search for the lowest filling of the orbitals (14 atoms, 8 k-points, spin-polarised, light settings): 85 s on 4 vCPUs (AMD EPYC).", "HSE06 single point with band energies, 2 runs (14 atoms, 20 k-points, bands at 11 k-points, spin-polarised): 3.3 to 3.9 min each on 16 vCPUs.", "Together these used 2.2 vCPU-hours."]}}